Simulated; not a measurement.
{"formula": "CaSc2GaO", "space_group": "P4/mmm", "property": "optical response and colour of a metal", "method": {"name": "r²SCAN", "program": "dft", "known_error": "In our tests on 21 metals, its reflectance near 633 nm missed the measured one by 4 percentage points in the median, but by 19 to 28 in copper, TiN and AuAl₂, and in an earlier test by 38 in VN."}, "notes": ["The spectrum is that of independent particles, without local fields or spin–orbit coupling. The free electrons' damping isn't calculated, but taken as 0.1 eV. The transitions between bands are smeared by 0.1 eV, and their lifetimes, which would smooth peaks and dips, are left out.", "A reflectance is a flat surface's at normal incidence, and the colour is that of its mirror reflection in daylight. They and ε are means over polarisations. The film is free-standing and has that mean ε, and the sunlight is AM1.5G. The sphere is far smaller than the wavelength, and a value for a range is a mean over photon energy.", "The lowest plasmon is taken as the first energy at which ε₁ rises through zero with an ε₂ under 2, or under 5 if that zero is sharp. The strongest peak of energy loss can lie far higher."], "values": {"unscreened_plasma_energy_of_free_electrons_eV": 2.84, "least_unscreened_plasma_energy_over_polarisations_eV": 2.29, "polarisation_of_plasmon_and_onset": "across c", "lowest_plasmon_eV": 0.63, "interband_onset_eV": null, "width_of_clear_window_above_plasmon_eV": 0.01, "reflectance_percent": {"450 nm": 47, "550 nm": 54, "633 nm": 55, "650 nm": 55}, "permittivity_at_633_nm": {"ε1": 1.4, "ε2": 24}, "interband_ε2": {"0.5 eV": 1.2, "0.75 eV": 2.1, "1 eV": 13, "1.25 eV": 19, "1.5 eV": 27, "2 eV": 23, "3 eV": 11, "5 eV": 4.3}, "colour_CIELAB": {"L*": 78, "a*": -1, "b*": 6, "C*": 6}, "sunlight_absorbed_by_an_opaque_piece_percent": 50, "daylight_through_a_10_nm_film_percent": 25, "width_of_hyperbolic_range_eV": 0.04, "absorption_of_a_small_sphere_in_water_um2_per_um3": {"400 to 700 nm": 18, "700 to 1350 nm": 3.7}, "mean_interband_ε2_from_800_to_2500_nm": 12}, "structure": {"cell": {"a": 4.4, "c": 4.6}, "sites": [["Ca", "1a", 0, 0, 0], ["Sc", "2e", 0, 0.5, 0.5], ["Ga", "1c", 0.5, 0.5, 0], ["O", "1b", 0, 0, 0.5]], "relaxed_in": "r²SCAN", "starting_structure": "a calculated one from the Alexandria database"}, "ground_state": {"method": "r²SCAN", "program": "dft", "energy_above_hull_meV_per_atom": 80, "magnetic_order": "none"}, "notes_on_the_results": {"notes": ["The free electrons' plasma energy is 2.84 eV (3.1 across c and 2.3 along c). The plasmon is given for light polarised across c, where the crystal conducts best. With the transitions between bands, the lowest plasmon lies at 0.63 eV, where that polarisation's ε₁ rises through zero and ε₂, with the free electrons' part, is 4.7. With such a loss a zero counts only if its width is under a fifth of its energy, and this one's width is 0.09 eV, which depends on the assumed damping. By axis, the lowest plasmons are: 0.63 eV across c and none under 8 eV (a zero at 0.48 eV is too damped) along c.", "Up to 8 eV, the mean ε₂ of the transitions between bands has local peaks of 29 at 1.6 eV and 5.2 at 5.8 eV. For light polarised across c, the ε₂ of the transitions between bands is already over 1 at 0.3 eV, the lowest energy that is looked at, so no onset is given. It stays under 1 from the plasmon up to 0.64 eV, which is a clear window of 0.01 eV, less than the transitions are smeared by.", "At 633 nm, by axis, ε is 2.7 + 21i across c and −1.2 + 28i along c. Depending on the polarisation, it reflects 53% across c and 60% along c, a contrast of 7 points.", "The absorption of a small sphere of it in water has no strong, clear peak between 0.5 and 5 eV, but rises to 81 μm² per μm³ by 5 eV. The sphere's plasmon needs ε₁ near −3.5 and a small ε₂.", "From 4.96 eV to 5.78 eV, ε₁ is negative for one polarisation and positive for another, and that is the widest of several such stretches. But to count as hyperbolic it has to be larger in size than ε₂ in both, and no such range is 0.05 eV wide. Within that stretch it comes nearest at 5.32 eV, where ε is 1.5 + 4.6i across c and −3.9 + 3.1i along c."]}, "run_times": {"this_property": ["r²SCAN single point with independent-particle optics (5 atoms, 640 k-points, 320-point k-mesh for the optics, 69 bands, k·p interpolation between the k-points): 28 s on 4 vCPUs (AMD EPYC)."]}}